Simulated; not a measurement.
{"defect": "interstitial O", "place": "2.9 Å into the amorphous In₂O₃ from interface 2, amorphous In₂O₃ over amorphous HfO₂", "stack": "amorphous HfO₂ on amorphous In₂O₃", "series": ["interstitial O in a stack of amorphous HfO₂ on amorphous In₂O₃, by its depth at interface 2, amorphous In₂O₃ over amorphous HfO₂"], "model": "The clean cell has 250 atoms and is 11.0 × 11.0 Å in the plane. It repeats 14 Å of amorphous In₂O₃ and 12 Å of amorphous HfO₂, with no vacuum. The periodic stack has 14 Å of amorphous In₂O₃ and 12 Å of amorphous HfO₂, with two abrupt interfaces and no hydrogen. Both glasses were melted and quenched together, with walls to keep their cations from mixing, on the learned potential NEP89, and then annealed on the learned potential PET-MAD, while a restraint kept the layers from polarising along the normal. This one was chosen from 8 that r²SCAN relaxed, by their energies, gaps, built-in fields and odd coordinations. r²SCAN aged it by keeping whichever of 420 local disturbances lowered it without ordering the glass further, and relaxed its atoms and its period at a fixed area. It is one model of many possible local structures.", "method": "Plane-wave PAW DFT in our DFT code, with waves that fade out about a cutoff of 510 eV and end at 561, the one k-point (¼, ¼, ¼) and 0.01 eV of Gaussian smearing. The meta-GGA r²SCAN and the screened hybrid HSE06 each relaxed all the atoms, at a fixed lattice. The learned potential PET-MAD, which knows no charge, relaxed 122 starts near this site and proposed 32 forms. Rough neutral single points, and then the relaxed states' orbitals, suggested which charges could be stable with the Fermi level between about -0.3 and 3.6 eV on HSE06's scale below. No charge past ±4 was tried, nor past ±2 in a cell that differs from the clean one only by an O atom or an added H. r²SCAN relaxed the likeliest forms, and some that were built by rule, with the charge +2, +1, 0, −1 or −2. In each charge that it held, it also relaxed any new form among the lowest two that another learned potential found from those forms and 32 or more distortions. That search had two rounds, whose starts and forms are counted together, repeats included. The second had more and other distortions, and handed up to twice as many forms to r²SCAN. HSE06 relaxed the lowest of them and further starts, with the charge +2, +1, 0, −1 or −2. Each charge's lowest state was then solved again, in every functional, with a free spin and a search for lower electronic states. A charge counts only if it stays at the defect. Its periodic images are removed by this study's own solution of Komsa and Pasquarello's model, with a Gaussian charge and a fitted dipole between layers of calculated permittivity, lined up at the far atoms. As a check, HSE06 relaxed each state again in a cell of twice the area, without that search. A layer's band edges are calculated apart, in the same functional on a k-mesh, and lined up by the potential at its inner atoms. They are the bulk material's, and lack a thin layer's confinement, though a monolayer's are those of the lone sheet. A crystal's have r²SCAN's shift from spin–orbit coupling, which nothing else has, and a glass's lie in the tails of its bands. No energy has vibrations or temperature.", "known_errors": "Against 10 measured levels of dangling bonds at Si and SiC under SiO₂, HSE06 was 0.58 eV off on average (28% of the gap). That failed our check, as it did no better between like cases than predicting no change. On Si its +1/0 levels were on average 0.31 eV too low (28%), and its 0/−1 levels 0.13 eV too high (12%). On SiC those of a C adatom over a second-layer C, which may not be the measured centre, were 2.01 eV too high (62%). Against 46 measured levels of main-group defects in bulk crystals, placed in the middle of such stacks' channels, HSE06 gave a value for 43, and was 0.13 eV off on average (7% of the gap). That missed our marks, but beat predicting no change between like cases. Against 24 measured levels of transition metals placed likewise, HSE06 was 0.18 eV off on average (13% of the gap). That passed our check. Against 9 measured levels in insulators, which are less surely assigned, HSE06 gave a value for 7, and was 0.54 eV off on average (8% of the insulator's calculated gap), mostly too low. That missed our marks, but beat predicting no change between like cases. Against 36 measured valence offsets at insulators, HSE06 was 0.73 eV off on average (36% of their size), mostly too low. That missed our marks, but beat predicting no change between like cases. HSE06's isotropic hyperfine couplings were a median of 22% from 9 measured ones. That missed our marks, but beat predicting no change between like cases. A 4×4 k-mesh moved r²SCAN's formation energies of seven defects by up to 0.03 eV (about 1%) in a stack on Si that is 12 Å wide, and a Si vacancy's by 0.18 eV (about 5%) in one of 11 Å. The search for forms had one round unless the method says two, and it can miss a lower one, above all in a glass. After one round, a harder search put some charge over 0.1 eV lower in r²SCAN in 18 of 70 random defects, by 0.55 eV on average (19% of those formation energies) and up to 1.3. After two, a third round did so in 8 of 50 others, by 0.47 eV on average (23% of those formation energies) and up to 1.0. A state with fewer than two unpaired electrons had our DFT code's light search for lower electronic states, and its standard one lowered none of 180 such states. In 139 defects, VASP's r²SCAN levels on the same structures differed by 0.02 eV on average (0.8% of the first layer's HSE06 gap).", "notes": ["r²SCAN has charge +2 lowest in part or all of the gap, and no HSE06 run of it stayed at the defect. So the other functionals' lowest held charges may not be the stable ones.", "In HSE06's charge +1 and 0 the added atom has displaced one of the stack's own, which leaves O75 as the interstitial. ", "In HSE06's charge −2 the atoms that have moved or rebonded reach nearly or right across the cell, so that form may need its own periodic images. A cell of twice the area gave no check of it.", "In a cell of twice the area, charge +1 didn't stay at the defect or gave no result, so it may be bound only by the small cell.", "A level within about 1 eV of an edge of amorphous In₂O₃ may be that of a carrier which the glass traps by itself, beside the defect.", "In charge −1 it lies 0.6 Å into the amorphous In₂O₃ from interface 2, amorphous In₂O₃ over amorphous HfO₂.", "At a level outside the gap of amorphous In₂O₃, one of the two charges would in time give its carrier to those bands. It stays at the defect here, since this thin cell's gap is wider or its own atoms hold it."], "conventions": "Edges, levels and orbitals count from each functional's own valence edge of amorphous In₂O₃, where that layer comes nearest to the defect. A formation energy has the Fermi level there, and exchanges atoms with O₂ molecules. Atoms keep their numbers in the clean stack. The near atoms' places count from the defect's centre, with z across the layers. Each is at its periodic image nearest that, so a bond may cross the cell's edge. An IAO charge is an atom's charge in our DFT code's intrinsic atomic orbitals. A distortion includes any shift of whole layers against each other, which so small a cell can exaggerate.", "band_edges_eV": {"HSE06": {"amorphous In₂O₃": {"valence": 0.0, "conduction": 2.04}, "amorphous HfO₂": {"valence": -0.02, "conduction": 5.54}}, "HISS": {"amorphous In₂O₃": {"valence": 0.0, "conduction": 2.96}, "amorphous HfO₂": {"valence": -0.04, "conduction": 6.32}}, "TASK": {"amorphous In₂O₃": {"valence": 0.0, "conduction": 2.02}, "amorphous HfO₂": {"valence": -0.02, "conduction": 5.3}}, "r²SCAN": {"amorphous In₂O₃": {"valence": 0.0, "conduction": 1.12}, "amorphous HfO₂": {"valence": 0.02, "conduction": 4.46}}}, "lowest held charges as the Fermi level rises through the gap of amorphous In₂O₃": {"HSE06": ["+1", "0"], "HISS": ["+1", "0", "−2"], "TASK": ["+1", "0", "−2"], "r²SCAN": ["+2", "0"]}, "charge_transition_levels": [{"charges": "+2/0", "eV": {"r²SCAN": 0.52}, "against amorphous In₂O₃": {"in the gap": ["r²SCAN"]}}, {"charges": "+1/0", "eV": {"HISS": 1.5, "TASK": 0.4, "r²SCAN": 0.45}, "against amorphous In₂O₃": {"in the gap": ["HSE06", "HISS", "TASK", "r²SCAN"]}, "in_HSE06": {"both_charges_can_be_the_lowest": true, "note": "The two charges differ in their bonds, so the distortion and any relaxation energy include that rebonding, which may have a barrier.", "from the edges of amorphous In₂O₃, eV": {"over_valence": 1.08, "under_conduction": 0.96}, "from the edges of amorphous HfO₂, eV": {"over_valence": 1.1, "under_conduction": 4.45}, "at the fixed atoms of charge +1": {"vertical_level_eV": 2.6, "relaxation_energy_eV": 1.52}, "at the fixed atoms of charge 0": {"vertical_level_eV": 0.18}}}, {"charges": "0/−1", "eV": {"TASK": 1.94, "r²SCAN": 1.76}, "against amorphous In₂O₃": {"over the conduction edge": ["HSE06", "HISS", "r²SCAN"], "in the gap": ["TASK"]}, "in_HSE06": {"both_charges_can_be_the_lowest": false, "mass_weighted_distortion_angstrom_root_u": 21.8, "note": "The two charges differ in their bonds, so the distortion and any relaxation energy include that rebonding, which may have a barrier.", "from the edges of amorphous In₂O₃, eV": {"under_conduction": -0.72}, "from the edges of amorphous HfO₂, eV": {"over_valence": 2.78, "under_conduction": 2.78}, "at the fixed atoms of charge −1": {"vertical_level_eV": 0.1, "relaxation_energy_eV": 2.66}, "eV in a cell of twice the area": 2.8}}, {"charges": "0/−2", "eV": {"HISS": 2.54, "TASK": 1.39, "r²SCAN": 1.28}, "against amorphous In₂O₃": {"over the conduction edge": ["HSE06", "r²SCAN"], "in the gap": ["HISS", "TASK"]}, "in_HSE06": {"both_charges_can_be_the_lowest": true, "note": "The two charges differ in their bonds, so the distortion and any relaxation energy include that rebonding, which may have a barrier.", "from the edges of amorphous In₂O₃, eV": {"over_valence": 2.08, "under_conduction": -0.04}, "from the edges of amorphous HfO₂, eV": {"over_valence": 2.1, "under_conduction": 3.46}}}, {"charges": "−1/−2", "eV": {"TASK": 0.84, "r²SCAN": 0.8}, "against amorphous In₂O₃": {"in the gap": ["HSE06", "HISS", "TASK", "r²SCAN"]}, "in_HSE06": {"both_charges_can_be_the_lowest": false, "note": "The two charges differ in their bonds, so the distortion and any relaxation energy include that rebonding, which may have a barrier.", "from the edges of amorphous In₂O₃, eV": {"over_valence": 1.39, "under_conduction": 0.64}, "from the edges of amorphous HfO₂, eV": {"over_valence": 1.41, "under_conduction": 4.14}}}], "U = E(q+1) + E(q−1) − 2E(q), in eV, by q": {"+1": {"r²SCAN": -0.13}, "0": {"TASK": 1.54, "r²SCAN": 1.31}, "−1": {"TASK": -1.09, "r²SCAN": -0.96}}, "charge_states": [{"charge": "+2", "in_r²SCAN": {"net_spin_moment_mu_B": 0, "atoms": [{"atom": "O251", "bonds_angstrom": {"In33": 2.078, "Hf154": 2.104, "In26": 2.128}, "bond_angles_degrees": [104.0, 125.5, 126.4]}, {"atom": "In2", "bonds_angstrom": {"O223": 2.088, "O54": 2.094, "O67": 2.122, "O79": 2.263, "O73": 2.31}}, {"atom": "O122", "bonds_angstrom": {"In27": 2.078, "In28": 2.104, "In22": 2.153}, "bond_angles_degrees": [100.2, 107.8, 130.3]}, {"atom": "In24", "bonds_angstrom": {"O107": 2.067, "O202": 2.107, "O68": 2.165, "O84": 2.168, "O174": 2.239}}, {"atom": "O61", "bonds_angstrom": {"In5": 2.146, "In7": 2.292, "In12": 2.312, "In51": 2.329}, "bond_angles_degrees": [90.7, 95.4, 100.3, 102.7, 120.3, 139.3]}, {"atom": "In26", "bonds_angstrom": {"O251": 2.128, "O63": 2.139, "O99": 2.157, "O114": 2.189, "O176": 2.231, "O110": 2.302}}, {"atom": "O75", "bonds_angstrom": {"O110": 1.482, "In22": 2.2, "In10": 2.308}, "bond_angles_degrees": [102.3, 114.2, 114.8]}, {"atom": "In27", "bonds_angstrom": {"O66": 2.058, "O122": 2.078, "O213": 2.122, "O114": 2.19, "O125": 2.207}}], "new_bonds_angstrom": {"In6–O100": 2.35, "In10–O75": 2.31, "In22–O75": 2.2, "In26–O251": 2.13, "In33–O251": 2.08, "In41–O86": 2.41, "In41–O110": 2.33, "In43–O110": 2.38, "In51–O61": 2.33, "O75–O110": 1.48, "O92–O209": 1.52, "Hf152–O175": 2.43, "Hf154–O251": 2.1}, "broken_bonds_angstrom": {"In2–O122": 2.58, "In24–O61": 3.05, "In26–O75": 3.06, "In27–O209": 2.72, "In33–O110": 4.55, "In34–O86": 2.73, "In36–O209": 3.18, "In41–O75": 3.18, "In51–O83": 2.84, "O110–Hf154": 3.98}, "largest_move_of_a_host_atom_angstrom": {"within 5 Å": 3.07, "beyond": 0.49}, "localised_orbitals": [{"eV": -0.12, "spin": "both", "filling": 1.0, "share_on_the_near_atoms": 0.34, "largest_shares": {"O75": 0.32, "O110": 0.23, "O82": 0.05}}], "included_correction_for_periodic_images_eV": 0.06, "near_atoms_angstrom": {"O251": [-0.03, -0.13, 0.09], "Hf154": [-0.97, 0.29, -1.74], "In26": [-0.59, 1.5, 1.34], "In33": [1.62, 0.34], "O242": [0.79, -0.81, -2.44], "O176": [2.06], "O63": [1.02, 2.59, 0.46], "O221": [0.36, -2.43], "O241": [-2.88, -0.25, -1.05], "O110": [-2.34, 0.16, 1.99], "O182": [3.01, -0.14, -0.86], "O234": [-1.44, -2.27], "O92": [-1.49, -2.85, 1.04], "O189": [1.05, -3.21, -0.55], "In25": [2.97, 1.69, 0.29], "O99": [-0.02, 0.92, 3.34], "O101": [-2.13, 2.36], "O75": [-3.57, 0.96, 1.77], "O114": [-1.41, 3.38, 2.09], "In10": [-3.99, 1.5, -0.43], "In22": [-3.55, 2.93, 2.75], "O213": [0.64, -5.08, 2.99], "In28": [-3.82, -4.23, 2.5], "O125": [-1.46, -4.05, 4.5], "In27": [-1.17, 4.97, 3.57], "O66": [-0.99, 3.91, 5.33], "O122": [-3.24, 4.96], "O54": [5.46, 3.57, 3.01], "O73": [3.62, -4.57, 4.24], "O223": [3.84, 3.81, 5.1], "O67": [-4.54, -4.11, 4.6], "In51": [3.09, -0.43, 7.12], "O79": [-4.14, 4.44, 6.18], "In2": [5.44, 5.03, 4.52], "O61": [3.76, 0.12, 9.28], "In5": [2.75, 1.98, 9.63], "In7": [-5.2, 1.07, 8.84], "In12": [2.88, -1.86, 10.09], "O84": [-4.88, 0.53, 10.94], "O202": [3.91, 2.31, 11.26], "O107": [2.99, -1.0, 12.02], "O68": [4.08, 1.69, -12.2], "In24": [4.39, 0.51, 12.24], "O174": [-5.08, -0.4, -12.64]}}, "higher_forms_without_the_electronic_search": {"r²SCAN": [{"eV_higher": 0.06, "net_spin_moment_mu_B": 0, "new_bonds_angstrom": {"In10–O75": 2.44, "In22–O75": 2.23, "In26–O251": 2.12, "In33–O251": 2.09, "In41–O86": 2.39, "In41–O110": 2.24, "In43–O110": 2.19, "In51–O61": 2.3, "O75–O110": 1.47, "O92–O209": 1.52, "Hf152–O175": 2.45, "Hf154–O251": 2.11}, "broken_bonds_angstrom": {"In24–O61": 3.07, "In26–O110": 2.94, "In27–O209": 2.66, "In33–O110": 4.83, "In34–O86": 2.79, "In36–O209": 3.09, "In41–O75": 3.02, "In43–O75": 2.91, "In51–O83": 2.93, "O110–Hf154": 4.41}}, {"eV_higher": 0.27, "net_spin_moment_mu_B": 0, "new_bonds_angstrom": {"In22–O75": 2.23, "In26–O251": 2.12, "In33–O251": 2.08, "In41–O86": 2.32, "In43–O110": 2.19, "In51–O61": 2.34, "O75–O110": 1.46, "O92–O209": 1.52, "Hf152–O175": 2.52, "Hf154–O251": 2.12}, "broken_bonds_angstrom": {"In2–O122": 2.58, "In24–O61": 3.04, "In26–O75": 2.98, "In27–O209": 2.72, "In33–O110": 4.62, "In34–O86": 2.78, "In36–O209": 3.22, "In43–O75": 3.04, "In51–O83": 2.87, "O110–Hf154": 3.52}}, {"eV_higher": 0.61, "net_spin_moment_mu_B": 0, "new_bonds_angstrom": {"In26–O251": 2.13, "In33–O80": 2.31, "In42–O209": 2.27, "O92–O110": 1.41, "O110–O251": 1.45, "Hf138–O215": 2.61, "Hf154–O251": 2.27}, "broken_bonds_angstrom": {"In26–O110": 3.11, "In27–O209": 2.75, "In36–O209": 3.02, "In37–O80": 2.94, "In42–O92": 3.37, "O110–Hf154": 3.01}}]}}, {"charge": "+1", "formation_energy_eV": {"HSE06": -0.47, "HISS": -1.09, "r²SCAN": 0.08}, "in_HSE06": {"net_spin_moment_mu_B": 1, "atoms": [{"atom": "O251", "bonds_angstrom": {"In33": 2.081, "Hf154": 2.107, "In26": 2.112}, "bond_angles_degrees": [104.7, 124.5, 127.9], "iao_charge": -0.81}, {"atom": "O92", "bonds_angstrom": {"In19": 2.138, "In43": 2.175, "In42": 2.247}, "bond_angles_degrees": [111.7, 113.7, 129.7], "iao_charge": -0.56, "iao_charge_in_the_clean_stack": -0.82}, {"atom": "O209", "bonds_angstrom": {"In28": 2.086, "In19": 2.267, "In27": 2.291}, "bond_angles_degrees": [84.3, 93.3, 107.5], "iao_charge": -0.7, "iao_charge_in_the_clean_stack": -0.81}, {"atom": "In13", "bonds_angstrom": {"O60": 2.053, "O185": 2.064, "O84": 2.075, "O56": 2.098, "O174": 2.211}, "iao_charge": 1.18, "iao_charge_in_the_clean_stack": 1.19}, {"atom": "O90", "bonds_angstrom": {"In38": 2.097, "In1": 2.117, "Hf146": 2.225}, "bond_angles_degrees": [104.9, 106.3, 107.9], "iao_charge": -0.83, "iao_charge_in_the_clean_stack": -0.81}, {"atom": "In26", "bonds_angstrom": {"O251": 2.112, "O63": 2.129, "O114": 2.167, "O99": 2.169, "O176": 2.226, "O110": 2.305}, "iao_charge": 1.22, "iao_charge_in_the_clean_stack": 1.21}, {"atom": "O75", "bonds_angstrom": {"O110": 1.447, "In22": 2.163, "In10": 2.289}, "bond_angles_degrees": [103.5, 114.4, 114.9], "iao_charge": -0.45, "iao_charge_in_the_clean_stack": -0.83}, {"atom": "In33", "bonds_angstrom": {"O251": 2.081, "O189": 2.087, "O101": 2.118, "O182": 2.201, "O184": 2.342}, "iao_charge": 1.22, "iao_charge_in_the_clean_stack": 1.22}], "new_bonds_angstrom": {"In10–O75": 2.29, "In13–O174": 2.21, "In22–O75": 2.16, "In26–O251": 2.11, "In33–O251": 2.08, "In41–O110": 2.3, "In43–O110": 2.34, "O75–O110": 1.45, "Hf154–O251": 2.11}, "broken_bonds_angstrom": {"In13–O90": 2.93, "In26–O75": 3.04, "In33–O110": 4.58, "In36–O209": 2.68, "In41–O75": 3.14, "In43–O75": 2.79, "O110–Hf154": 4.0}, "largest_move_of_a_host_atom_angstrom": {"within 5 Å": 3.07, "beyond": 0.56}, "hirshfeld_spins": {"O92": 0.59, "O209": 0.34}, "hyperfine_couplings_MHz": [{"atom": "O92", "isotope": "O-17", "isotropic": -53.9, "principal_values": [-255.2, 46.6, 47.0]}, {"atom": "O209", "isotope": "O-17", "isotropic": -65.8, "principal_values": [-186.0, -6.6, -5.0]}, {"atom": "In27", "isotope": "In-115", "isotropic": -86.0, "principal_values": [-91.5, -90.5, -76.0]}, {"atom": "O251", "isotope": "O-17", "isotropic": -3.5, "principal_values": [-9.1, -0.7, -0.7]}], "included_correction_for_periodic_images_eV": 0.03, "near_atoms_angstrom": {"O251": [-0.05, -0.09, 0.05], "Hf154": [-1.02, 0.34, -1.77], "In26": [-0.59, 1.5, 1.33], "In33": [1.54, -1.41, 0.26], "O242": [0.71, -0.81, -2.43], "O176": [-1.73, 2.1, -0.49], "O63": [1.03, 2.58, 0.48], "O221": [0.34, 1.69, -2.44], "O110": [-2.38, 0.2, 1.99], "O241": [-2.94, -0.24, -1.05], "O92": [-2.64, 0.95], "O182": [3.02, -0.23, -0.87], "O234": [-1.52, -2.33, -1.74], "O101": [1.4, -2.08, 2.26], "In25": [2.98, 1.65, 0.27], "O189": [1.06, -3.26, -0.58], "O99": [-0.06, 0.94, 3.35], "In43": [-3.23, -1.54, 0.67], "O75": [-3.56, 1.0, 1.78], "O114": [-1.43, 3.34, 2.13], "In19": [-0.37, -3.18], "In42": [-0.93, -4.09, -0.71], "In10": [-3.94, 1.57, -0.41], "O184": [3.58, -2.55, 0.44], "O209": [-1.75, -4.68, 1.77], "In22": [-3.56, 2.91, 2.8], "In28": [-3.68, -4.33, 2.5], "In27": [-1.18, 4.98, 3.54], "In1": [-2.42, 4.16, 9.98], "O84": [-4.84, 0.58, 10.97], "O90": [-1.69, 3.05, 11.63], "In38": [0.36, 3.43, 11.8], "O185": [-2.64, -0.67, 12.18], "O56": [-2.3, 1.87, -12.24], "In13": [-3.65, 1.09, 12.59], "O174": [-5.04, -0.35, -12.7], "Hf146": [-2.65, 3.97, -12.82], "O60": [-4.55, 2.91, 12.88]}}, "higher_forms_without_the_electronic_search": {"r²SCAN": [{"eV_higher": 0.73, "net_spin_moment_mu_B": 1, "new_bonds_angstrom": {"In26–O251": 2.19, "In33–O251": 2.07, "In43–O110": 2.5, "O110–O251": 1.47, "Hf138–O215": 2.46}, "broken_bonds_angstrom": {"In33–O110": 2.98}}, {"eV_higher": 1.49, "net_spin_moment_mu_B": 1, "new_bonds_angstrom": {"In25–O251": 2.2, "In40–O251": 2.21, "O63–O251": 1.34}, "broken_bonds_angstrom": {"In25–O63": 2.84, "In40–O63": 3.12}}]}}, {"charge": "0", "formation_energy_eV": {"HSE06": 0.61, "HISS": 0.41, "r²SCAN": 0.53}, "in_HSE06": {"net_spin_moment_mu_B": 0, "atoms": [{"atom": "O251", "bonds_angstrom": {"In33": 2.071, "Hf154": 2.094, "In26": 2.096}, "bond_angles_degrees": [105.4, 125.8, 128.3], "iao_charge": -0.8}, {"atom": "In13", "bonds_angstrom": {"O60": 2.054, "O185": 2.064, "O84": 2.072, "O56": 2.099, "O174": 2.215}, "iao_charge": 1.18, "iao_charge_in_the_clean_stack": 1.19}, {"atom": "O90", "bonds_angstrom": {"In38": 2.097, "In1": 2.119, "Hf146": 2.225}, "bond_angles_degrees": [104.8, 106.3, 107.5], "iao_charge": -0.83, "iao_charge_in_the_clean_stack": -0.81}, {"atom": "In26", "bonds_angstrom": {"O251": 2.096, "O114": 2.121, "O63": 2.134, "O99": 2.192, "O176": 2.225, "O110": 2.32}, "iao_charge": 1.22, "iao_charge_in_the_clean_stack": 1.21}, {"atom": "O75", "bonds_angstrom": {"O110": 1.445, "In22": 2.156, "In10": 2.286}, "bond_angles_degrees": [103.5, 113.1, 114.4], "iao_charge": -0.44, "iao_charge_in_the_clean_stack": -0.83}, {"atom": "In33", "bonds_angstrom": {"O251": 2.071, "O189": 2.075, "O101": 2.111, "O182": 2.234, "O184": 2.42}, "iao_charge": 1.23, "iao_charge_in_the_clean_stack": 1.22}, {"atom": "O110", "bonds_angstrom": {"O75": 1.445, "In41": 2.267, "In26": 2.32, "In43": 2.329}, "bond_angles_degrees": [95.0, 97.6, 106.5, 112.1, 121.1, 123.9], "iao_charge": -0.42, "iao_charge_in_the_clean_stack": -0.8}, {"atom": "In41", "bonds_angstrom": {"O58": 2.109, "O194": 2.13, "O99": 2.16, "O69": 2.21, "O110": 2.267}, "iao_charge": 1.24, "iao_charge_in_the_clean_stack": 1.23}], "new_bonds_angstrom": {"In10–O75": 2.29, "In13–O174": 2.21, "In22–O75": 2.16, "In26–O251": 2.1, "In33–O251": 2.07, "In41–O110": 2.27, "In43–O110": 2.33, "O75–O110": 1.45, "Hf154–O251": 2.09}, "broken_bonds_angstrom": {"In13–O90": 2.92, "In26–O75": 3.06, "In33–O110": 4.55, "In41–O75": 3.11, "In43–O75": 2.84, "O110–Hf154": 4.01}, "largest_move_of_a_host_atom_angstrom": {"within 5 Å": 3.08, "beyond": 0.55}, "included_correction_for_periodic_images_eV": 0.0, "near_atoms_angstrom": {"O251": [0.0, 0.0, 0.0], "In33": [1.49, -1.41, 0.26], "Hf154": [-1.03, 0.38, -1.78], "In26": [-0.6, 1.32], "O242": [0.71, -0.78, -2.45], "O176": [2.15, -0.49], "O63": [1.03, 2.61, 0.48], "O92": [-1.3, -2.52, 0.92], "O221": [0.34, 1.73, -2.46], "O110": [-2.4, 0.21, 1.98], "O241": [-2.93, -0.21, -1.07], "O182": [3.02, -0.23, -0.87], "O234": [-1.52, -2.3, -1.77], "O101": [1.42, -2.11, 2.25], "In25": [2.97, 1.66, 0.27], "O189": [1.08, -3.24, -0.63], "O99": [-0.06, 0.91, 3.36], "In43": [-3.14, -1.57, 0.67], "O75": [-3.58, 1.01, 1.78], "O114": [-1.45, 3.25, 2.2], "In10": [-3.9, 1.62, -0.4], "O184": [3.61, -2.57, 0.43], "O58": [-0.51, -1.61, 4.19], "In41": [-1.85, 0.02, 4.17], "In22": [-3.57, 2.9, 2.83], "O69": [-3.08, 1.81, 4.57], "O194": [-3.43, -0.79, 5.35], "In1": [-2.42, 4.15, 9.98], "O84": [-4.83, 0.57, 10.97], "O90": [-1.69, 3.04, 11.63], "In38": [0.36, 3.43, 11.8], "O185": [-2.63, -0.67, 12.18], "O56": [-2.3, 1.87, -12.24], "In13": [-3.64, 1.08, 12.59], "O174": [-5.04, -0.35, -12.7], "Hf146": [-2.65, 3.97, -12.82], "O60": [-4.55, 2.9, 12.88]}}, "change of HSE06's formation energy in a cell of twice the area, eV": -0.03, "higher_forms_without_the_electronic_search": {"HSE06": [{"eV_higher": 0.04, "net_spin_moment_mu_B": 0, "new_bonds_angstrom": {"In25–O251": 2.12, "In33–O92": 2.27, "In33–O251": 2.26, "O182–O251": 1.43}, "broken_bonds_angstrom": {"In25–O182": 2.89, "In33–O182": 3.18}}], "r²SCAN": [{"eV_higher": 0.07, "net_spin_moment_mu_B": 0, "new_bonds_angstrom": {"In25–O251": 2.13, "In33–O92": 2.27, "In33–O251": 2.25, "O182–O251": 1.47}, "broken_bonds_angstrom": {"In25–O182": 2.81, "In33–O182": 3.38, "In33–O184": 3.05}}, {"eV_higher": 0.35, "net_spin_moment_mu_B": 0, "new_bonds_angstrom": {"In33–O92": 2.27, "In33–O251": 2.23, "Hf159–O251": 2.22, "O182–O251": 1.48}, "broken_bonds_angstrom": {"In33–O182": 3.26, "In33–O184": 3.25, "Hf159–O182": 2.99}}, {"eV_higher": 0.48, "net_spin_moment_mu_B": 0, "new_bonds_angstrom": {"In2–O216": 2.42, "In16–O74": 2.37, "In25–O251": 2.15, "In33–O92": 2.26, "In33–O251": 2.2, "In35–O101": 2.39, "In50–O64": 2.44, "O80–O251": 1.48, "Hf138–O215": 2.65}, "broken_bonds_angstrom": {"In25–O80": 2.83, "In33–O182": 3.13, "In33–O184": 3.11, "In50–O74": 2.74}}, {"eV_higher": 0.8, "net_spin_moment_mu_B": 0, "new_bonds_angstrom": {"In25–O251": 2.31, "In33–O92": 2.38, "In33–O251": 2.06, "In35–O101": 2.43, "O110–O251": 1.47, "Hf138–O215": 2.42, "Hf159–O251": 2.71}, "broken_bonds_angstrom": {"In33–O110": 2.67, "In33–O182": 3.17}}, {"eV_higher": 0.85, "net_spin_moment_mu_B": 0, "new_bonds_angstrom": {"In33–O251": 2.04, "In35–O101": 2.38, "O110–O251": 1.48, "Hf138–O215": 2.38}, "broken_bonds_angstrom": {"In33–O110": 2.94}}, {"eV_higher": 0.94, "net_spin_moment_mu_B": 0, "new_bonds_angstrom": {"In40–O251": 2.1, "O118–Hf165": 2.23, "Hf154–O251": 2.17, "Hf159–O251": 2.26, "O221–O251": 1.46}, "broken_bonds_angstrom": {"In40–O221": 2.92, "O118–Hf154": 3.64, "O129–Hf147": 2.83, "Hf159–O221": 3.17}}, {"eV_higher": 1.3, "net_spin_moment_mu_B": 0, "new_bonds_angstrom": {"In26–O251": 2.14, "In33–O251": 2.24, "O110–O251": 1.52}, "broken_bonds_angstrom": {"In26–O110": 2.69}}, {"eV_higher": 1.45, "net_spin_moment_mu_B": 0, "new_bonds_angstrom": {"In25–O251": 2.09, "In40–O251": 2.11, "O63–O251": 1.44}, "broken_bonds_angstrom": {"In25–O63": 2.75, "In40–O63": 3.11}}]}}, {"charge": "−1", "formation_energy_eV": {"HSE06": 3.37, "r²SCAN": 2.29}, "in_HSE06": {"net_spin_moment_mu_B": 1, "atoms": [{"atom": "O251", "bonds_angstrom": {"In25": 2.064, "In33": 2.105, "Hf159": 2.228}, "bond_angles_degrees": [100.8, 126.6, 130.2], "iao_charge": -0.65}, {"atom": "O182", "bonds_angstrom": {"Hf152": 2.058, "Hf159": 2.114}, "bond_angles_degrees": [143.0], "iao_charge": -0.59, "iao_charge_in_the_clean_stack": -0.85}, {"atom": "In2", "bonds_angstrom": {"O54": 2.106, "O67": 2.114, "O223": 2.124, "O122": 2.29, "O73": 2.303, "O216": 2.397}, "iao_charge": 1.25, "iao_charge_in_the_clean_stack": 1.25}, {"atom": "O79", "bonds_angstrom": {"In8": 2.123, "In48": 2.138, "In4": 2.198}, "bond_angles_degrees": [103.7, 106.4, 118.2], "iao_charge": -0.81, "iao_charge_in_the_clean_stack": -0.79}, {"atom": "In25", "bonds_angstrom": {"O251": 2.064, "O53": 2.11, "O63": 2.182, "O77": 2.183, "O80": 2.222, "O192": 2.234}, "iao_charge": 1.2, "iao_charge_in_the_clean_stack": 1.18}, {"atom": "In33", "bonds_angstrom": {"O110": 2.037, "O189": 2.043, "O251": 2.105, "O101": 2.126, "O92": 2.307}, "iao_charge": 1.22, "iao_charge_in_the_clean_stack": 1.22}], "new_bonds_angstrom": {"In2–O216": 2.4, "In25–O251": 2.06, "In33–O92": 2.31, "In33–O251": 2.1, "Hf159–O251": 2.23}, "broken_bonds_angstrom": {"In2–O79": 2.78, "In25–O182": 2.7}, "largest_move_of_a_host_atom_angstrom": {"within 5 Å": 1.11, "beyond": 0.32}, "hirshfeld_spins": {"O182": 0.51, "O251": 0.41}, "hyperfine_couplings_MHz": [{"atom": "O182", "isotope": "O-17", "isotropic": -72.9, "principal_values": [-254.0, 16.9, 18.3]}, {"atom": "O251", "isotope": "O-17", "isotropic": -96.6, "principal_values": [-243.7, -23.3, -22.9]}, {"atom": "In33", "isotope": "In-115", "isotropic": -70.2, "principal_values": [-74.6, -73.7, -62.4]}, {"atom": "O228", "isotope": "O-17", "isotropic": -15.3, "principal_values": [-27.0, -9.7, -9.3]}], "localised_orbitals": [{"eV": 0.27, "spin": "up", "filling": 1.0, "share_on_the_near_atoms": 0.76, "largest_shares": {"O251": 0.3, "O182": 0.28, "O110": 0.14, "O228": 0.08}}, {"eV": 3.81, "spin": "down", "filling": 0.0, "share_on_the_near_atoms": 0.84, "largest_shares": {"O182": 0.4, "O251": 0.33}}], "included_correction_for_periodic_images_eV": 0.03, "near_atoms_angstrom": {"O110": [-0.53, 0.0, -0.01], "In33": [0.84, -1.47, 0.32], "O251": [2.05, 0.03, -0.52], "In26": [-0.79, 1.55, 1.31], "Hf154": [-1.15, 0.48, -1.92], "O242": [0.6, -0.77, -2.5], "O63": [0.89, 2.64, 0.52], "O92": [-1.16, -2.47, 0.9], "O176": [-1.88, 2.23, -0.56], "O221": [0.32, 1.76, -2.44], "O241": [-3.02, -0.18, -1.19], "O234": [-1.53, -2.38, -1.78], "In25": [2.86, 0.33], "O101": [1.4, -2.14, 2.26], "O189": [1.03, -3.25, -0.67], "O99": [-0.14, 0.91, 3.38], "Hf159": [2.22, 0.53, -2.69], "O80": [2.86, 0.61, 2.25], "O192": [2.67, 2.49, -1.76], "O182": [3.86, -0.02, -1.48], "O53": [3.23, 3.41, 1.54], "Hf152": [5.01, -1.63, -0.9], "O77": [4.88, 2.27, -0.29], "O122": [-3.44, 4.79, 3.71], "O54": [5.38, 3.34, 2.98], "O73": [3.51, -4.56, 4.26], "O223": [3.84, 3.83, 5.1], "In4": [-2.48, 2.94, 6.44], "O216": [5.37, -5.0, 2.02], "O67": [-4.62, -4.14, 4.53], "In48": [-3.1, -4.76, 5.84], "In2": [5.34, 5.05, 4.21], "O79": [-4.09, 4.44, 6.43], "In8": [-5.07, 4.87, 8.26]}}, "change of HSE06's formation energy in a cell of twice the area, eV": 0.01, "higher_forms_without_the_electronic_search": {"HSE06": [{"eV_higher": 0.16, "net_spin_moment_mu_B": 1, "new_bonds_angstrom": {"In2–O216": 2.38, "In25–O251": 2.13, "In33–O251": 2.12, "Hf151–O182": 2.4, "Hf152–O251": 2.66, "Hf159–O251": 2.29}, "broken_bonds_angstrom": {"In2–O79": 2.81, "In25–O182": 2.94, "In33–O182": 4.38}}], "r²SCAN": [{"eV_higher": 0.12, "net_spin_moment_mu_B": 1, "new_bonds_angstrom": {"In25–O251": 2.16, "In33–O251": 2.14, "Hf151–O182": 2.34, "Hf152–O251": 2.49, "Hf159–O251": 2.33}, "broken_bonds_angstrom": {"In25–O182": 2.93, "In33–O182": 4.44, "In33–O184": 2.99}}, {"eV_higher": 0.16, "net_spin_moment_mu_B": 1, "new_bonds_angstrom": {"In2–O216": 2.35, "In25–O251": 2.26, "In26–O251": 2.35, "In32–O251": 2.41, "In33–O92": 2.24, "In33–O251": 2.07, "In35–O101": 2.28, "Hf138–O215": 2.65}, "broken_bonds_angstrom": {"In2–O79": 2.72, "In32–O83": 2.65, "In33–O182": 3.06, "In33–O184": 3.33}}]}}, {"charge": "−2", "formation_energy_eV": {"HSE06": 4.76, "HISS": 5.48, "r²SCAN": 3.1}, "in_HSE06": {"net_spin_moment_mu_B": 0, "atoms": [{"atom": "O251", "bonds_angstrom": {"In33": 2.022, "In26": 2.184, "In32": 2.225, "In25": 2.374}, "bond_angles_degrees": [101.4, 104.9, 105.3, 111.9, 114.2, 117.2], "iao_charge": -0.81}, {"atom": "In2", "bonds_angstrom": {"O223": 2.098, "O54": 2.114, "O67": 2.137, "O73": 2.261, "O216": 2.276, "O122": 2.288}, "iao_charge": 1.25, "iao_charge_in_the_clean_stack": 1.25}, {"atom": "O79", "bonds_angstrom": {"In8": 2.079, "In48": 2.102, "In4": 2.15}, "bond_angles_degrees": [100.2, 102.9, 130.9], "iao_charge": -0.82, "iao_charge_in_the_clean_stack": -0.79}, {"atom": "In8", "bonds_angstrom": {"O79": 2.079, "O57": 2.088, "O112": 2.162, "O64": 2.304, "O96": 2.308}, "iao_charge": 1.23, "iao_charge_in_the_clean_stack": 1.21}, {"atom": "O115", "bonds_angstrom": {"In18": 2.166, "In1": 2.197, "In7": 2.203}, "bond_angles_degrees": [97.2, 110.9, 134.7], "iao_charge": -0.82, "iao_charge_in_the_clean_stack": -0.81}, {"atom": "O239", "bonds_angstrom": {"In11": 2.06, "In44": 2.137, "In5": 2.137}, "bond_angles_degrees": [96.3, 119.5, 123.2], "iao_charge": -0.84, "iao_charge_in_the_clean_stack": -0.82}, {"atom": "In26", "bonds_angstrom": {"O114": 2.137, "O63": 2.169, "O110": 2.17, "O251": 2.184, "O75": 2.257, "O99": 2.296}, "iao_charge": 1.22, "iao_charge_in_the_clean_stack": 1.21}, {"atom": "O176", "bonds_angstrom": {"Hf154": 2.096, "In36": 2.134, "In10": 2.272}, "bond_angles_degrees": [95.7, 98.6, 165.4], "iao_charge": -0.84, "iao_charge_in_the_clean_stack": -0.84}], "new_bonds_angstrom": {"In2–O216": 2.28, "In8–O64": 2.3, "In11–O83": 2.24, "In13–O174": 2.42, "In17–O57": 2.38, "In25–O251": 2.37, "In26–O251": 2.18, "In32–O251": 2.23, "In33–O92": 2.19, "In33–O242": 2.21, "In33–O251": 2.02, "In35–O101": 2.14, "In38–O225": 2.34, "In43–O110": 2.23}, "broken_bonds_angstrom": {"In2–O79": 3.08, "In8–O115": 2.59, "In8–O239": 3.11, "In26–O176": 2.75, "In32–O83": 3.05, "In33–O101": 3.1, "In33–O182": 3.22, "In43–O241": 2.77, "In46–O225": 3.37, "O129–Hf147": 3.05}, "largest_move_of_a_host_atom_angstrom": {"within 5 Å": 1.19, "beyond": 0.74}, "included_correction_for_periodic_images_eV": 0.1, "near_atoms_angstrom": {"O110": [-1.26, -0.16, -0.11], "In33": [0.41, -1.5, -0.11], "O251": [1.01, -0.09, 1.22], "In26": [-0.68, 1.28, 1.4], "O242": [0.59, -0.8, -2.19], "Hf154": [-1.43, 0.67, -1.98], "O63": [0.81, 2.51, 0.42], "O92": [-1.18, -2.66, 0.86], "In25": [2.7, 1.36, 0.41], "O221": [0.22, 1.74, -2.55], "O176": [-2.04, 2.27, -0.78], "O182": [3.2, -0.18, -1.03], "O75": [-2.66, 0.46, 2.12], "O234": [-1.63, -2.44, -1.78], "O189": [1.03, -3.38, -0.63], "In32": [1.42, -0.76, 3.3], "O99": [-0.08, 0.86, 3.58], "O241": [-3.35, 0.0, -1.69], "O101": [1.58, -2.7, 2.5], "O114": [-1.54, 3.1, 2.13], "In10": [-4.18, 1.57, -0.54], "In36": [-2.18, 4.11, 0.29], "O122": [-3.43, 4.62, 3.78], "O54": [5.35, 3.28, 2.95], "O73": [3.55, -4.61, 4.27], "In4": [-2.42, 2.88, 6.46], "O223": [3.94, 3.84, 5.14], "O67": [-4.51, -4.2, 4.48], "O216": [5.36, -5.09, 2.03], "In11": [3.27, 6.78], "In48": [-2.97, -4.93, 5.68], "In2": [5.35, 5.03, 4.13], "O79": [-3.91, 4.43, 6.6], "O64": [-3.94, -3.7, 7.3], "O96": [4.43, -4.46, 7.46], "O239": [3.67, 3.65, 8.6], "In7": [-5.14, 1.16, 8.93], "In5": [2.75, 2.15, 9.8], "In8": [-4.75, 5.37, 8.25], "O115": [-4.39, 3.14, 9.52], "In44": [3.29, -5.29, 9.0], "In1": [-2.41, 3.96, 10.04], "O57": [-3.06, -5.16, 9.38], "O112": [5.15, -5.4, 10.1], "In18": [-5.45, 3.89, 11.26]}}, "higher_forms_without_the_electronic_search": {"r²SCAN": [{"eV_higher": 0.77, "net_spin_moment_mu_B": 0, "new_bonds_angstrom": {"In2–O216": 2.31, "In8–O64": 2.42, "In17–O57": 2.48, "In25–O251": 2.04, "In33–O92": 2.29, "In33–O251": 2.03, "In38–O225": 2.38, "In43–O110": 2.29, "In48–O122": 2.4, "Hf159–O251": 2.21}, "broken_bonds_angstrom": {"In2–O79": 3.02, "In8–O239": 3.02, "In33–O182": 3.82, "In33–O184": 3.27, "In46–O225": 3.32}}, {"eV_higher": 0.83, "net_spin_moment_mu_B": 0, "new_bonds_angstrom": {"In2–O216": 2.37, "In25–O251": 2.05, "In33–O92": 2.28, "In33–O251": 2.03, "In43–O110": 2.3, "Hf159–O251": 2.22}, "broken_bonds_angstrom": {"In2–O79": 2.78, "In33–O184": 3.28}}]}}], "to_add_to_HSE06's_formation_energies_eV": {"with O from amorphous In₂O₃ that is in equilibrium with the element In": 2.47}, "charges_tried_and_not_held": {"HSE06": {"+2": "the charge or a change of bonds went elsewhere in the stack"}}, "agreement_of_the_functionals": {"formation_energies_of_one_sign": "3 of 4"}, "run_times": ["r²SCAN relaxation in our DFT code, 20 runs (250 to 251 atoms): 114 to 1,079 s each on 16 vCPUs (AMD EPYC, Intel Xeon, Intel Xeon 6975P-C).", "search of the defect's forms with the learned potential PET-MAD, 2 runs (251 atoms): 592 to 674 s each on 16 vCPUs (AMD EPYC).", "r²SCAN single point with a search for lower states in our DFT code (250 atoms): 163 s on 32 vCPUs (AMD EPYC).", "r²SCAN rough single points on the proposed forms in our DFT code, 7 runs (251 atoms): 163 to 315 s each on 16 vCPUs (AMD EPYC, AMD EPYC 9755, Intel Xeon 6975P-C).", "relaxations with a learned potential, and not DFT, 10 runs (251 atoms): 7 to 24 s each on one shared H100.", "r²SCAN relaxation in our DFT code, 21 runs (250 to 251 atoms): 14 to 36 s each on one H100.", "r²SCAN single point with a search for lower states in our DFT code, 6 runs (251 atoms): 17 to 27 s each on one H100.", "HSE06 relaxation in our DFT code (250 atoms): 29 s on one H200.", "HSE06 single point with a search for lower states in our DFT code (250 atoms): 55 s on one H200.", "HSE06 relaxation in our DFT code, 13 runs (251 to 501 atoms): 23 to 152 s each on one H100.", "HSE06 single point with a search for lower states in our DFT code, 7 runs (251 atoms): 56 to 300 s each on one H100.", "HISS single point with a search for lower states in our DFT code, 4 runs (251 atoms): 77 to 88 s each on one H100.", "HISS single point with a search for lower states in our DFT code (250 atoms): 83 s on one H200.", "TASK single point with a search for lower states in our DFT code, 4 runs (251 atoms): 18 to 22 s each on one H100.", "TASK single point with a search for lower states in our DFT code (250 atoms): 154 s on 32 vCPUs (AMD EPYC).", "HSE06 relaxation in our DFT code (500 atoms): 877 s on 60 vCPUs (Intel Xeon)."]}